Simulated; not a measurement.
{"molecule": "TaCl3", "what": "The cross section and rate for the ionisation of tantalum trichloride by electrons, with its polarisability, in the gas", "formula": "Cl3Ta", "about": "Each species is calculated as one molecule in vacuum, in its lowest form found. Molecules are chosen to fill series, and some have never been made.", "series": ["The ions of MCl3, in the gas", "The ions of TaCl2X, in the gas", "The ions of TaX3, in the gas", "The ions of TaHₙCl3, in the gas", "The ions of TaH₃₋ₙClₙ, in the gas", "The ions of TaMe₃₋ₙClₙ, in the gas", "The ions of TaFₙCl3, in the gas", "The ions of TaF₃₋ₙClₙ, in the gas", "The ions of TaClₙ, in the gas", "The ions of TaCl3Brₙ, in the gas", "The ions of TaCl₃₋ₙBrₙ, in the gas", "The ions of TaCl₃₋ₙIₙ, in the gas", "The ions of TaCl₃₋ₙ(NH2)ₙ, in the gas", "The ions of TaCl₃₋ₙ(NMe2)ₙ, in the gas", "The ions of TaCl₃₋ₙ(OH)ₙ, in the gas", "The ions of TaCl₃₋ₙ(OMe)ₙ, in the gas", "The ions of TaCl₃₋ₙ(OEt)ₙ, in the gas", "The ions of TaCl3(OiPr)ₙ, in the gas"], "method": {"structure": "The lowest form found of the neutral, a singlet, from starts that the learned potential OrbMol-v2 proposed. It was relaxed in ωB97X-D3(BJ), in PySCF.", "cross_section": "The binary-encounter-Bethe (BEB) model of Kim and Rudd (Phys. Rev. A 50, 3954), a formula with no fitted constant, on the binding and kinetic energies of Hartree–Fock orbitals from PySCF 2.15.1. Those are in def2-TZVP. The level with the largest share (94%) of the orbital that ωB97X-D3(BJ)'s ion lacks is moved to ωB97M-V's vertical ionisation energy, as is any that lies above that, and the others keep Hartree–Fock's energies, which are often too deep. The rates depend strongly on those levels, so they're rougher than the peak. It's the total over all the ions that a collision gives, but leaves out excitation followed by autoionisation. Orbitals of like energies are listed together. Atoms beyond Ne have that basis uncontracted, and SBKJC core potentials, after Huo and Kim (Chem. Phys. Lett. 319, 576). Ionisation from those cores is left out.", "on_G₀W₀'s_levels": "The same sum, on ωB97X-D3(BJ)'s orbitals in that basis, with their binding energies from PySCF's G₀W₀ (density-fitted, by analytic continuation), and with no level moved. Each estimates a band of the photoelectron spectrum, without spin–orbit coupling, though beyond about 20 eV a real band often breaks up into satellites. Levels that DFT puts deeper than 40 eV only keep DFT's energies, and are marked so. A level's make-up is Löwdin's, in the free atoms' orbitals. Each spin has levels of its own, which only roughly stand for the ion's multiplets.", "dipole_and_polarisability": "ωB97M-V without its VV10 term, in PySCF, with all electrons in x2c-TZVPPall and diffuse functions. The polarisability is the electronic part alone, from the dipole in small static fields."}, "checks_against_measurements": ["On 1 measured peak cross section of a transition metal's compound, BEB on Hartree–Fock's levels is off by 0.30 Å² (2.0%), but that is too few to judge. BEB on G₀W₀'s levels is off by 9.7%.", "The rates, and the cross sections away from the peak, aren't checked.", "On 23 measured first photoelectron bands of transition metals' compounds (mostly closed shells), G₀W₀ is off by a mean of 0.25 eV (2.6%) and at most 0.7 eV, which passes the limit of 5% that was set beforehand. Their deeper levels aren't checked.", "On 16 measured polarisabilities (of hydrides, halides, three metallocenes and OsO4), ωB97M-V is off by a mean of 0.31 Å³ (3.6%), which passes the limit of 6% that was set beforehand, as do its trends. It had no case like this one, so this counts as unchecked."], "doubts": ["Some of these results are doubtful; see the notes after them."], "vertical_ionisation_energy_eV": {"ωB97M-V": 7.82, "PBE0-D3(BJ)": 7.65, "r²SCAN-D4": 7.6, "B2GP-PLYP-D3(BJ)": 7.61, "CCSD(T)": 7.68}, "Hartree–Fock_orbitals_[binding_eV,kinetic_eV,electrons]": [[9.1, 34.6, 2, "moved to the ionisation energy"], [13.0, 23.5, 2], [13.5, 22.9, 6], [13.7, 22.8, 4], [14.8, 25.9, 4], [15.6, 24.7, 2], [29.7, 16.3, 4], [30.2, 15.1, 2], [50.8, 46.4, 4], [51.4, 45.7, 2], [89.8, 35.9, 2]], "BEB_cross_section_Å²": {"8 eV": 0.039, "10 eV": 0.502, "12 eV": 0.927, "15 eV": 2.14, "20 eV": 5.6, "30 eV": 9.86, "50 eV": 13.1, "70 eV": 13.6, "100 eV": 13.1, "200 eV": 10.2, "500 eV": 5.87, "1000 eV": 3.53}, "its_peak": {"eV": 70, "Å²": 13.6}, "BEB_rate_coefficient_for_Maxwellian_electrons_m³_per_s": {"kT = 2 eV": {"value": 5.8e-16, "with_the_methods'_highest_and_lowest_ionisation_energies": [5.8e-16, 6.6e-16]}, "kT = 3 eV": {"value": 3.7e-15, "with_the_methods'_highest_and_lowest_ionisation_energies": [3.7e-15, 3.9e-15]}, "kT = 5 eV": {"value": 2.1e-14, "with_the_methods'_highest_and_lowest_ionisation_energies": [2.1e-14, 2.2e-14]}, "kT = 10 eV": {"value": 1e-13, "with_the_methods'_highest_and_lowest_ionisation_energies": [1e-13, 1e-13]}}, "on_G₀W₀'s_levels": {"G₀W₀_levels_[binding_eV,kinetic_eV,electrons,make-up]": [[7.5, 31.9, 2, "71% Ta 5d, 23% Ta 6s"], [12.4, 24.0, 2, "99% Cl 3p"], [12.9, 23.3, 8, "94% Cl 3p"], [13.0, 23.0, 2, "86% Cl 3p"], [14.0, 26.4, 4, "76% Cl 3p, 20% Ta 5d"], [14.7, 24.6, 2, "81% Cl 3p"], [25.3, 16.0, 6, "90% Cl 3s"], [45.8, 46.9, 2, "100% Ta 5p", "DFT's"], [46.8, 46.0, 4, "98% Ta 5p", "DFT's"], [80.9, 36.5, 2, "99% Ta 5s", "DFT's"]], "BEB_cross_section_Å²": {"8 eV": 0.115, "10 eV": 0.645, "12 eV": 1.11, "15 eV": 2.95, "20 eV": 6.77, "30 eV": 11.4, "50 eV": 14.8, "70 eV": 15.2, "100 eV": 14.5, "200 eV": 11.1, "500 eV": 6.37, "1000 eV": 3.82}, "its_peak": {"eV": 66, "Å²": 15.2}, "BEB_rate_coefficient_for_Maxwellian_electrons_m³_per_s": {"kT = 2 eV": 7.7e-16, "kT = 3 eV": 4.7e-15, "kT = 5 eV": 2.6e-14, "kT = 10 eV": 1.2e-13}, "agreement": "Its first level, at 7.54 eV, is 1% below ωB97M-V's vertical ionisation energy without its spin–orbit shift. Its peak is 12% above that on Hartree–Fock's levels, and its rate at kT = 3 eV is 28% above theirs."}, "in_ωB97M-V": {"dipole_moment_D": 0.23, "mean_polarisability_Å³": 13.2}, "atoms_in_ωB97X-D3(BJ)_Å": "Ta 0.000 0.000 0.000; Cl 1.056 -1.376 -1.446; Cl 0.036 2.236 -0.264; Cl -1.089 -0.981 1.717", "notes_on_the_results": {"doubts": ["The methods disagree on the spin of TaCl3: the triplet is lower in PBE0-D3(BJ), by up to 0.03 eV. The relaxed TaCl3 is taken as the singlet in every method.", "In ωB97M-V, TaCl3 is a mixture of spins (⟨S²⟩ is 0.43, against 0.00 for a pure singlet), and no energy is corrected for that."]}, "run_times": ["ωB97X-D3(BJ) relaxations of a neutral species, with its vibrations, and its single points in four functionals and with spin–orbit coupling, and its ions at that structure, its Hartree–Fock orbitals and its dipole in small fields, in PySCF (4 atoms): 1,350 s on 4 vCPUs (AMD EPYC).", "ωB97X-D3(BJ) single points of a neutral and its cation, with the neutral's Hartree–Fock orbitals and G0W0 levels, in PySCF (4 atoms): 100 s on 4 vCPUs (Intel Xeon)."]}